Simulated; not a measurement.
{"formula": "GdY3(PO4)4", "space_group": "Cm", "property": "refractive index and optical absorption", "method": {"name": "r²SCAN by independent particles, moved to HSE06's gap, without excitons, local fields, phonons or spin–orbit coupling", "program": "dft", "known_error": "We have no test on magnets, and in our tests on 54 other crystals with direct gaps over 1.2 eV, it missed the refractive index measured below the gap by 3% on average."}, "notes": ["In a magnet one shift for all transitions is crude, and those within an ion's own shell, which colour many such crystals, are missing. r²SCAN misplaces the f levels of Gd, so the transitions from or to them are unreliable.", "The onsets share the error of HSE06's gap. In our tests on 19 crystals other than halides to which it gave over 6 eV, HSE06 missed the measured gap, mostly an edge of absorption, by 0.65 eV on average, and was usually too narrow.", "The remaining notes are on the crystal's structure and ground state.", "The gap in r²SCAN is typically 20 to 30% too narrow, by our tests.", "r²SCAN can choose the wrong magnetic order, or give one to a crystal that really has none."], "caution": "The crystal's structure or ground state is in some doubt; see the notes after the results.", "structure": {"cell": {"a": 9.192, "b": 6.925, "c": 9.192, "beta": 97.77}, "sites": [["Gd", "2a", -0.0001, 0, 0], ["Y", "2a", 0.1247, 0, 0.6245], ["Y", "2a", 0.4999, 0, 0.5002], ["Y", "2a", 0.6251, 0, 0.1257], ["P", "2a", 0.2513, 0, 0.2512], ["P", "2a", 0.3756, 0, 0.8737], ["P", "2a", 0.7485, 0, 0.749], ["P", "2a", 0.8742, 0, 0.3764], ["O", "2a", 0.2091, 0, 0.8808], ["O", "2a", 0.2433, 0, 0.4176], ["O", "2a", 0.383, 0, 0.7073], ["O", "2a", 0.4179, 0, 0.2433], ["O", "2a", 0.7077, 0, 0.3839], ["O", "2a", 0.7399, 0, 0.9154], ["O", "2a", 0.8813, 0, 0.2098], ["O", "2a", 0.9148, 0, 0.7402], ["O", "4b", 0.1692, 0.3255, 0.6698], ["O", "4b", 0.1726, 0.1751, 0.1724], ["O", "4b", 0.4548, 0.1733, 0.9541], ["O", "4b", 0.4542, 0.3258, 0.4552]], "relaxed_in": "r²SCAN", "starting_structure": "a guess, made by putting other elements into another crystal's structure, and relaxing or resizing it with learned potentials"}, "values": {"refractive_index_at_long_wavelengths": 1.68, "electronic_permittivity": 2.82, "refractive_index_at_589_nm": 1.69, "refractive_index_at_589_nm_by_polarisation": {"at 41° from c": 1.67, "along b": 1.67, "at 49° from a": 1.74}, "birefringence_at_long_wavelengths": 0.071, "birefringence_at_589_nm": 0.073, "abbe_number": 92, "onset_of_direct_absorption_at_1_per_μm_eV": 8.05, "onset_above_band_gap_eV": 0.23, "onset_of_direct_absorption_at_10_per_μm_eV": 9.54, "direct_absorption_at_589_nm_per_μm": 0, "efficiency_of_an_ideal_solar_cell_0.5_μm_thick_by_direct_absorption_percent": 0.0}, "ground_state": {"method": "r²SCAN", "program": "dft", "energy_above_hull_meV_per_atom": 1, "magnetic_order": "ferromagnetic", "kind_of_order_is_decided_in_this_method": false}, "notes_on_the_results": {"notes": ["Every transition is moved up by 2.71 eV, which makes the least direct gap 7.92 eV, as in HSE06. The band gap in HSE06 is 7.82 eV, and without phonons nothing is absorbed between the two. The calculated cell is nearly 2 copies of a smaller one, whose bands it folds together, so the least direct gap here may be an indirect gap of that smaller cell.", "The transition across r²SCAN's least direct gap, at Γ in this cell's folded zone, is weak: its Kane energy 2|p|²/m is 0.03 eV, as a mean over polarisations. That is summed over the 5 transitions within about 0.03 eV of the lowest. The first transition at that point whose mean Kane energy is 1 eV or more lies 1.94 eV higher.", "The polarisations' onsets lie close together: their spread, from where one reaches 1 per μm to where all do, is 0.03 eV.", "Up to 15 eV, the mean ε₂, smoothed by 0.1 eV, has peaks of 1.8 at 9.9 eV, 4.2 at 11.4 eV, 4.0 at 12.2 eV and 3.9 at 13.6 eV.", "The remaining notes are on the crystal's structure and ground state.", "The magnetic order is undecided, since the lowest states are too close to rank with confidence."]}, "run_times": {"this_property": ["HSE06 single point with band energies (24 atoms, 18 k-points, bands at 5 k-points, spin-polarised): 58 s on 16 vCPUs (Intel Xeon).", "r²SCAN single point with independent-particle optics (24 atoms, 128 k-points, 32-point k-mesh for the optics, 180 bands, k·p interpolation between the k-points, spin-polarised): 56 s on 16 vCPUs (AMD EPYC).", "r²SCAN single point with independent-particle optics (24 atoms, 128 k-points, 1 k-point for the optics, 70 empty bands, spin-polarised): 61 s on 16 vCPUs (AMD EPYC).", "Together these used 47 vCPU-minutes."]}}